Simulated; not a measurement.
{"formula": "Gd2AlGe6", "space_group": "C2/m", "property": "magnetic ground state among collinear orders", "method": {"name": "r²SCAN", "program": "dft", "known_error": "On compounds whose moments are Gd's in our tests, it told rightly whether a magnet has a net moment or is an antiferromagnet in 74 of 88, and gave a net moment to 14 of the 68 antiferromagnets. Its competing phases and elements may have used any of our builds. Put on one zero, their energies agreed within 0.13 meV per atom in nine of ten, but about one magnetic run in fifty ended in another state."}, "notes": ["The moments are spins alone, and a site's is that within a sphere whose radius is about 0.4 of its atom's shortest bond.", "r²SCAN can choose the wrong magnetic order in a metal."], "caution": "Some of these results are doubtful; see the notes after them.", "structure": {"cell": {"a": 8.307, "b": 8.594, "c": 10.537, "beta": 101.85}, "sites": [["Gd", "8j", 0.0883, 0.2473, 0.3377], ["Al", "4i", 0.1981, 0, 0.8012], ["Ge", "4i", 0.0703, 0, 0.1163], ["Ge", "4i", 0.1471, 0, 0.5597], ["Ge", "4i", 0.3643, 0, 0.4145], ["Ge", "4i", 0.4912, 0, 0.1168], ["Ge", "8j", 0.2185, 0.2869, 0.8836]], "relaxed_in": "r²SCAN", "starting_structure": "a calculated one from the Materials Project"}, "values": {"magnetic_order": "antiferromagnetic", "kind_of_order_is_decided_in_this_method": true, "net_moment_μB_per_formula_unit": 0.0, "site_moments_μB": {"Gd": [7.1, -7.1]}, "list_of_orders": [{"order": "the ground state's order (spins opposed in none of the Gd–Gd pairs at 3.89 Å, none at 3.99 Å, all at 4.25 Å and none at 6.96 Å)", "energy_meV_per_magnetic_atom": -16.8}, {"order": "spins opposed in none of the Gd–Gd pairs at 3.89 Å, none at 3.99 Å, all at 4.25 Å and all at 6.96 Å", "energy_meV_per_magnetic_atom": -15.6}, {"order": "spins opposed in none of the Gd–Gd pairs at 3.89 Å, all at 3.99 Å, none at 4.25 Å and none at 6.96 Å", "energy_meV_per_magnetic_atom": -9.5}, {"order": "spins opposed in all of the Gd–Gd pairs at 3.89 Å, none at 3.99 Å, none at 4.25 Å and none at 6.96 Å", "energy_meV_per_magnetic_atom": -8.1}, {"order": "parallel spins", "energy_meV_per_magnetic_atom": 0}]}, "ground_state": {"method": "r²SCAN", "program": "dft", "energy_above_hull_meV_per_atom": 30}, "notes_on_the_results": {"notes": ["By their coarse meshes of k-points, the list's energies can be several meV off.", "Spins are parallel out to 4.15 Å, and opposed in all of the Gd–Gd pairs at 4.25 Å and in all at 4.34 Å. The spins form alternating (010) layers, 4.3 Å apart.", "This is the lowest state found from 17 collinear starts. The list's distances and energies, per Gd, are from rougher runs with fewer k-points, on the structure relaxed from parallel spins. With the full k-points, and relaxed only where that promised a gain, this state lies 19.0 meV per Gd below parallel spins. Relaxing this order promised next to no gain, so its structure is the one to which the parallel start relaxed. The list leaves out further states, from −7.8 up."]}}